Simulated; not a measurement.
{"formula": "Al2CO", "space_group": "I-42d", "property": "dielectric response", "method": {"name": "r²SCAN perturbation theory, at 0 K", "program": "dft", "known_error": "In our tests against measurements, in r²SCAN, electronic permittivities of main-group and closed-shell compounds were typically 4% too high (65 crystals), and static ones under 20 were 4% off (85, mostly measured at room temperature)."}, "notes": ["The indices and the reflectance, at normal incidence, hold well below the gap and above the vibrations, and the polarisability is by Clausius and Mossotti's relation. A single permittivity is a mean over directions, and the single index and the reflectance follow from the mean electronic permittivity. The principal indices are listed lowest first, and the birefringence is their spread.", "Tensors have x along a and y in the plane of a and b, and a Born tensor is that of the atom at its site's listed position, with a row for each direction of the field.", "The listed frequencies are harmonic, at Γ and transverse, with each degenerate set given once. Stability away from Γ wasn't calculated.", "The static permittivity is for a cell that keeps its shape, so it leaves out any part from a piezoelectric strain.", "The remaining notes are on the crystal's structure and ground state.", "The gap in r²SCAN is typically 20 to 30% too narrow, by our tests."], "caution": "Some of these results are doubtful; see the notes after them.", "values": {"static_permittivity": 10.7, "electronic_permittivity": 5.07, "ionic_permittivity": 5.67, "refractive_index": 2.25, "principal_refractive_indices": [2.227, 2.265, 2.265], "birefringence": 0.039, "reflectance_below_the_gap": 0.148, "electronic_polarisability_Å3_per_formula_unit": 6.14, "static_permittivity_tensor": [[10.9, 0, 0], [0, 10.9, 0], [0, 0, 10.5]], "electronic_permittivity_tensor": [[5.13, 0, 0], [0, 5.13, 0], [0, 0, 4.96]], "born_charges_e": [{"site": "Al", "mean": 2.58, "tensor": [[2.63, 0, 0], [0, 2.53, 0.25], [0, 0.32, 2.58]]}, {"site": "C", "mean": -2.58, "tensor": [[-2.54, 0.11, 0], [-0.11, -2.54, 0], [0, 0, -2.67]]}, {"site": "O", "mean": -2.58, "tensor": [[-2.62, -0.06, 0], [0.06, -2.62, 0], [0, 0, -2.48]]}], "infrared_active_frequencies_cm-1": [277, 311, 357, 438, 449, 476, 738, 802, 806], "permittivity_that_each_adds": [0.14, 0.64, 0.62, 0.72, 0.12, 2.01, 0.57, 0.33, 0.5], "other_optical_frequencies_cm-1": [370, 438, 457, 463, 580, 827], "highest_polar_longitudinal_frequency_cm-1": 944}, "measured": ["Measured on Al2OC (hexagonal, P63mc): refractive index 2.16 (at 589 nm, along c)."], "structure": {"cell": {"a": 4.413, "c": 9.179}, "sites": [["Al", "8d", 0.2392, 0.25, 0.125], ["C", "4a", 0, 0, 0], ["O", "4b", 0, 0, 0.5]], "relaxed_in": "r²SCAN", "starting_structure": "a calculated one from the Alexandria database"}, "ground_state": {"method": "r²SCAN", "program": "dft", "energy_above_hull_meV_per_atom": 102, "magnetic_order": "none"}, "notes_on_the_results": {"notes": ["The k-mesh may be coarse for the vibrations. It wasn't refined further, since a small error in their forces would change the static permittivity by under 4%.", "Of the 5.67 that the ions add to the mean permittivity, 2.01 comes from the vibration at 476 cm⁻¹ (kinetic energy 78% O and 21% Al), 0.72 from that at 438 cm⁻¹ (74% O and 20% Al) and 0.64 from that at 311 cm⁻¹ (80% Al and 16% C). The lowest vibration that adds 0.1 or more is at 277 cm⁻¹ (96% Al), and adds 0.14. The polar vibrations' mean frequency, weighted by what each adds and taken over inverse squares, is 442 cm⁻¹.", "The lowest optical vibration's kinetic energy is 96% Al, and the highest one's 93% C.", "The remaining notes are on the crystal's structure and ground state.", "Another structure of this formula, one from the Materials Project in space group Pna2_1, lies 20 meV per atom below the crystal."]}, "run_times": {"this_property": ["r²SCAN DFPT Γ-point phonons, permittivity and Born charges with their ground state (8 atoms, 144 k-points, further k-points of its own for the field's response): 8 s on 16 vCPUs (Intel Xeon)."]}}